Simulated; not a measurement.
{"formula": "CaPd2SnSb", "space_group": "P4/nmm", "property": "orbital make-up of the electronic states", "method": {"name": "r²SCAN, with Löwdin's projections of the states", "program": "our DFT code", "known_error": "In our tests on 61 crystals, our DFT code and VASP agreed within 0.05 eV on a centre and 1 point on a share nine times in ten, but another choice of orbitals often changes a share by 10 to 60% of itself, and typically moves a centre by 0.1 eV, or by 0.3 for an early metal's d and 0.7 for a metal's p."}, "notes": ["Our DFT code projects the states on free atoms' orbitals, made orthogonal by Löwdin's method, and our own script averages over energy, so counts and shares are approximate.", "A shell's centre is the mean energy of the middle 80% of its filled states, over all its element's atoms, and its marks are the means around their 10% and 90% points. Its count includes its share of the bonds, so a formally empty shell has one too.", "Energies are from the Fermi level, and states are counted down to −12 eV, or −17 for Sn 5s, Sn 5p, Sb 5s and Sb 5p. A shell may have gaps between its marks, so its centre is a mean and needn't be a level. Weight in a distant band can pull a mark far out, and the centre too.", "Densities of states are of both spins, and are converged to about 5%, except beside narrow peaks and in dips. Those at the Fermi level are averaged over about 0.1 eV, so beside a steep edge they take in its tail.", "The rest of the states lies in shells that aren't named, such as most elements' outer s, or in no orbital, as between the atoms. Most metals' empty p shells aren't projected on, so their neighbours' counts and shares take in part of that weight.", "The empty d shell of Ca is projected on for the shares, and not for the counts.", "The d shell of Ca is wide enough to take in part of the neighbours' states, so its weight at the Fermi level can be too high.", "These states are calculated without spin–orbit coupling, which would split Sb 5p and Sn 5p."], "structure": {"origin_choice": 2, "cell": {"a": 4.469, "c": 11.103}, "sites": [["Ca", "2c", 0.25, 0.25, 0.2387], ["Pd", "2a", 0.75, 0.25, 0], ["Pd", "2c", 0.25, 0.25, 0.6348], ["Sn", "2b", 0.75, 0.25, 0.5], ["Sb", "2c", 0.25, 0.25, 0.8682]], "relaxed_in": "r²SCAN", "starting_structure": "a calculated one from the Open Quantum Materials Database"}, "values": {"filled_shells": {"Pd 4d": {"electrons_per_atom": 9.4, "centre_eV": -3.39, "lower_mark_eV": -4.8, "upper_mark_eV": -1.8}, "Sn 5s": {"electrons_per_atom": 1.4, "centre_eV": -7.67, "lower_mark_eV": -10.1, "upper_mark_eV": -2.0}, "Sn 5p": {"electrons_per_atom": 2.9, "centre_eV": -3.17, "lower_mark_eV": null, "upper_mark_eV": -0.6}, "Sb 5s": {"electrons_per_atom": 1.6, "centre_eV": -9.93, "lower_mark_eV": -10.7, "upper_mark_eV": -4.6}, "Sb 5p": {"electrons_per_atom": 3.8, "centre_eV": -3.33, "lower_mark_eV": -5.2, "upper_mark_eV": -0.5}}, "states_at_the_fermi_level_per_eV_per_atom": 0.48, "mean_states_per_eV_per_atom_in_ranges_from_the_fermi_level": {"−1.5 to 0 eV": 0.53, "−0.3 to 0 eV": 0.5, "0 to 0.3 eV": 0.42, "0 to 1.5 eV": 0.34}, "shares_at_the_fermi_level_percent": {"Sb 5p": 29, "Pd 4d": 27, "Sn 5p": 16, "Ca 3d": 15, "Sn 5s": 4, "Sb 5s": 2, "the rest": 8}, "states_at_the_fermi_level_per_eV_per_atom_of_its_element": {"Ca 3d": 0.36, "Pd 4d": 0.32, "Sn 5s": 0.087, "Sn 5p": 0.37, "Sb 5s": 0.041, "Sb 5p": 0.68}}, "ground_state": {"method": "r²SCAN", "program": "our DFT code", "energy_above_hull_meV_per_atom": 53, "magnetic_order": "none"}, "notes_on_the_results": {"notes": ["Part of Sn 5p lies far down, among the s bands, which pull its lower mark down to −7.0 eV, so that isn't given as a value.", "Within 1.5 eV of the Fermi level the density of states, per eV and atom and averaged over about 0.1 eV, is highest (0.69) at −0.95 eV. Within 1.5 eV of the Fermi level it is lowest (0.24) at +1.40 eV."]}, "run_times": {"this_property": ["Our DFT code, r²SCAN single point with density of states, 2 runs (10 atoms, 256 k-points, 1,350-point k-mesh for the density of states): 21 to 28 s each on 16 vCPUs (AMD EPYC).", "Of these, the runs added for the analysis of the shells (methods run: r²SCAN) used 7.5 vCPU-minutes.", "Of these, the runs added for the analysis of the Fermi level (methods run: r²SCAN) used 5.6 vCPU-minutes.", "A calculation may also rest on runs that weren't added for it."]}}